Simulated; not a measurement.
{"formula": "CeHf3O8", "space_group": "P1", "property": "orbital make-up of the electronic states", "method": {"name": "r²SCAN, with Löwdin's projections of the states", "program": "our DFT code", "known_error": "In our tests on 61 crystals, our DFT code and VASP agreed within 0.05 eV on a centre and 1 point on a share nine times in ten, but another choice of orbitals often changes a share by 10 to 60% of itself, and typically moves a centre by 0.1 eV, or by 0.3 for an early metal's d and 0.7 for a metal's p."}, "notes": ["Our DFT code projects the states on free atoms' orbitals, made orthogonal by Löwdin's method, and our own script averages over energy, so counts and shares are approximate.", "A shell's centre is the mean energy of the middle 80% of its filled states, over all its element's atoms, and its marks are the means around their 10% and 90% points. Its count includes its share of the bonds, so a formally empty shell has one too.", "What a shell has below the lowest energy that is counted, as in the 2s bands of N, O and F, is left out, so its count can be short.", "Energies are from the valence-band top, and states are counted down to −12 eV. A shell may have gaps between its marks, so its centre is a mean and needn't be a level. Weight in a distant band can pull a mark far out, and the centre too.", "The shares of the highest filled and the lowest empty state are means over any states that are degenerate with them. Those within 0.3 eV can differ, since a flatter band nearby can outweigh that state.", "The rest of the states lies in shells that aren't named, such as most elements' outer s, or in no orbital, as between the atoms. Most metals' empty p shells aren't projected on, so their neighbours' counts and shares take in part of that weight.", "The d shell of Ce is wide enough to take in part of the neighbours' states, so its weight in the filled states can be too high.", "These states are calculated without spin–orbit coupling, which would split Ce 4f and Hf 5d.", "The remaining notes are on the crystal's structure and ground state.", "The gap in r²SCAN is typically 20 to 30% too narrow, by our tests.", "With spin–orbit coupling a gap in r²SCAN is usually too narrow, so it needn't be nearer the real one than the gap without."], "values": {"filled_shells": {"Ce 5d": {"electrons_per_atom": 1.4, "centre_eV": -3.16, "lower_mark_eV": -4.6, "upper_mark_eV": -1.0}, "Ce 4f": {"electrons_per_atom": 0.9, "centre_eV": -1.44, "lower_mark_eV": -3.3, "upper_mark_eV": -0.4}, "Hf 5d": {"electrons_per_atom": 1.6, "centre_eV": -3.24, "lower_mark_eV": -4.5, "upper_mark_eV": -1.3}, "O 2p": {"electrons_per_atom": 4.9, "centre_eV": -2.22, "lower_mark_eV": -4.3, "upper_mark_eV": -0.5}}, "shares_within_0.3_eV_of_the_valence_band_top_percent": {"O 2p": 92, "Ce 4f": 3, "Hf 5d": 2, "Ce 5d": 1, "the rest": 3}, "shares_within_0.3_eV_of_the_conduction_band_bottom_percent": {"Ce 4f": 94, "O 2p": 4, "Hf 5d": 1, "the rest": 1}, "shares_of_the_highest_filled_state_percent": {"O 2p": 95, "Ce 4f": 2, "Ce 5d": 1, "Hf 5d": 1, "the rest": 2}, "shares_of_the_lowest_empty_state_percent": {"Ce 4f": 95, "O 2p": 3, "Hf 5d": 1, "the rest": 1}}, "structure": {"cell": {"a": 5.154, "b": 5.175, "c": 5.311, "alpha": 91.42, "beta": 90.39, "gamma": 91.58}, "sites": [["Ce", "1a", 0, 0, 0], ["Hf", "1a", 0.0246, 0.5139, 0.4563], ["Hf", "1a", 0.4815, 0.5132, 0.9538], ["Hf", "1a", 0.4838, 0.0194, 0.513], ["O", "1a", 0.2192, 0.2694, 0.705], ["O", "1a", 0.244, 0.7559, 0.74], ["O", "1a", 0.2951, 0.7592, 0.2535], ["O", "1a", 0.2996, 0.2706, 0.2233], ["O", "1a", 0.6626, 0.1782, 0.8456], ["O", "1a", 0.7218, 0.6904, 0.6495], ["O", "1a", 0.8116, 0.6293, 0.1434], ["O", "1a", 0.8166, 0.1615, 0.365]], "relaxed_in": "r²SCAN", "starting_structure": "an ordered model of a disordered alloy, made by putting other elements into a structure from the Materials Project or the Crystallography Open Database and relaxing it with the learned potential PET-OMat"}, "ground_state": {"method": "r²SCAN", "program": "our DFT code", "energy_above_hull_meV_per_atom": 56, "magnetic_order": "none"}, "run_times": {"this_property": ["Our DFT code, r²SCAN single point with density of states (12 atoms, 5×5×5 k-mesh, 11×11×11 k-mesh for the density of states): 78 s on 16 vCPUs (AMD EPYC)."]}}